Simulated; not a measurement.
{"formula": "BaCuB2O5", "space_group": "C2", "property": "the electronic and static permittivities, Born charges and optical vibrations at Γ", "method": {"name": "the dielectric response, starting from the crystal as relaxed in revPBE", "program": "our DFT code", "run_in": "revPBE", "as_run": ["Our DFT code calculated the response to a field and the vibrations at Γ by perturbation theory in revPBE, for the relaxed crystal, in its magnetic order."], "by_quantity": ["birefringence: revPBE, of the electrons alone, at long wavelengths; in size", "refractive index: revPBE, of the electrons alone, at long wavelengths"], "in_general": "Perturbation theory gives the electronic permittivity and, except in most magnets, the Born charges. Where it can't take the ground state's functional, another stands in. Harmonic vibrations give the ions' part. Against measurements, r²SCAN's electronic permittivity was typically 5% off (HSE06's 2%), at worst 31% high or 66% low, and the top frequency 3%. Across 120 crystals, r²SCAN's static permittivity was typically 4% off below 20, and 21% above. Our DFT code gives the electrons' response and force constants. A repeat uses VASP. Our own scripts take slopes where runs give only forces or Berry phases, impose symmetry and sum rules, find the modes, and apply Gonze and Lee's formulas.", "caveats": ["In our tests r²SCAN's ε∞ was 7% above measurement in GaAs, but 29% in Cu₂O, whose band edge has d states."]}, "notes": ["Our DFT code calculated the response to a field and the vibrations at Γ by perturbation theory in revPBE, for the relaxed crystal, in its magnetic order."], "caution": "Some of these results are doubtful; see the notes after them.", "values": {"electronic_permittivity": 3.87, "static_permittivity": 10.8, "refractive_index": 1.966, "birefringence": 0.544, "lowest_optical_vibration_at_Γ_in_cm⁻¹": 73, "highest_vibration_at_Γ_without_the_longitudinal_shift_in_cm⁻¹": 1285, "highest_vibration_at_Γ_with_the_longitudinal_shift_in_cm⁻¹": 1368}, "structure": {"cell": {"a": 6.532, "b": 9.331, "c": 4.233, "beta": 96.85}, "sites": [["Ba", "2a", 0, 0, 0], ["Cu", "2b", 0, 0.5874, 0.5], ["B", "4c", 0.1793, 0.3044, 0.4076], ["O", "2b", 0, 0.2362, 0.5], ["O", "4c", 0.19, 0.7238, 0.7484], ["O", "4c", 0.2197, 0.447, 0.4702]], "relaxed_in": "revPBE", "starting_structure": "a measured one from the Crystallography Open Database"}, "notes_on_the_results": {"notes": ["Electronic permittivity ε∞, with the ions held: 4.82 along b, and from 2.73 to 4.05 in the plane of a and c, with a mean of 3.87. Well below the gap and above the vibrations, the mean gives a refractive index of 1.966, and the birefringence is 0.544. In revPBE, whose gaps are usually too narrow, the least direct gap is only 1.02 eV, so the index and the figures that follow from it may be too large. In our tests r²SCAN's ε∞ was 7% above measurement in GaAs, but 29% in Cu₂O, whose band edge has d states.", "Born charges in e, as means over directions: Ba +2.71 (principal values +2.49, +2.66 and +2.99), Cu +1.72 (principal values +0.69, +2.18 and +2.28), B +2.10 (principal values +0.31, +2.53 and +3.45), O1 −1.66 (principal values −2.78, −1.53 and −0.66), O2 −1.85 (principal values −3.09, −1.33 and −1.13), O3 −1.63 (principal values −2.42, −1.45 and −1.04).", "Static permittivity, with the ions free and the cell held: 13.8 along b, and from 8.11 to 10.5 in the plane of a and c, with a mean of 10.8. Of the 6.93 that the ions add to the mean, 2.12 comes from the vibration at 73 cm⁻¹ (kinetic energy 54% Ba, 22% Cu and 20% O), 1.60 from that at 82 cm⁻¹ (53% Ba, 25% Cu and 18% O) and 0.66 from that at 113 cm⁻¹ (42% Ba, 32% Cu and 22% O). The polar vibrations' mean frequency, weighted by what each adds and taken over inverse squares, is 97 cm⁻¹.", "Optical vibrations at Γ, without the longitudinal shift, run from 73 to 1285 cm⁻¹, and number 24. The lowest one's kinetic energy is 54% Ba, 22% Cu and 20% O, and the highest one's 75% B and 25% O. With the field that a long polar wave brings, the highest frequency in any direction is 1368 cm⁻¹."], "on_the_method": {"caveats": ["In revPBE, whose gaps are usually too narrow, the least direct gap is only 1.02 eV, so the index and the figures that follow from it may be too large."]}}, "run_times": {"this_calculation": ["Our DFT code, revPBE DFPT Γ-point phonons, permittivity and Born charges with their ground state (18 atoms, 96 k-points, 384-point k-mesh for the field's response in a reduced basis, spin-polarised): 11 min on 16 vCPUs (AMD EPYC)."]}}